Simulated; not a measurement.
{"formula": "TcSbO2F8", "space_group": "P2_1/c", "property": "spin–orbit splittings at the band edges", "method": {"name": "r²SCAN with spin–orbit coupling", "program": "dft", "known_error": "In our tests on 11 semiconductors with no atom heavier than tellurium, r²SCAN's split-off energies were typically 5% under the measured ones (in Carrier and Wei, arXiv:cond-mat/0403409), while its gaps are usually too narrow, and its spin splittings have had only one test against measurement (Sakano et al., arXiv:1205.3005)."}, "notes": ["The bands, and so the gap, were made self-consistent with spin–orbit coupling, with no atom moved.", "The crystal has an inversion, which with time reversal keeps every level twofold, so no band's spins are split.", "Coordinates of k are in the reciprocal axes of the conventional cell.", "The remaining notes are on the crystal's structure and ground state.", "The gap of a halide in r²SCAN+rVV10 is typically 25 to 35% too narrow, by our tests."], "structure": {"cell": {"a": 7.082, "b": 10.261, "c": 11.381, "beta": 126.04}, "sites": [["Tc", "4e", 0.0022, 0.1725, 0.155], ["Sb", "4e", 0.402, 0.0177, 0.6824], ["O", "4e", 0.053, 0.5259, 0.3144], ["O", "4e", 0.2548, 0.7437, 0.4439], ["F", "4e", 0.0435, 0.1348, 0.0151], ["F", "4e", 0.1296, 0.2507, 0.3292], ["F", "4e", 0.1756, 0.1497, 0.6462], ["F", "4e", 0.1885, 0.6126, 0.1451], ["F", "4e", 0.2825, 0.0186, 0.4859], ["F", "4e", 0.3783, 0.1189, 0.2828], ["F", "4e", 0.3807, 0.6461, 0.7781], ["F", "4e", 0.4765, 0.5148, 0.6203]], "relaxed_in": "r²SCAN+rVV10", "starting_structure": "a measured one from the Crystallography Open Database"}, "values": {"r²SCAN_gap_without_the_coupling_eV": 3.72, "r²SCAN_gap_with_the_coupling_eV": 3.7, "valence_top_at": "zone-boundary point k = (0.5, 0, 0)", "conduction_bottom_at": "zone-boundary point k = (0.5, 0, 0)", "valence_spin_splitting_meV": 0, "valence_spin_splitting_coefficient_α_eV_Å": 0, "conduction_spin_splitting_meV": 0, "conduction_spin_splitting_coefficient_α_eV_Å": 0}, "ground_state": {"method": "r²SCAN+rVV10", "program": "dft", "energy_above_hull_meV_per_atom": 0, "magnetic_order": "none"}, "notes_on_the_results": {"notes": ["Without the coupling, neither edge is a threefold level that lies clear of the other bands, so no split-off energy is given.", "The remaining notes are on the crystal's structure and ground state.", "Its volume ends 7% smaller than in the measured structure from which it began. The calculation leaves out thermal and zero-point expansion."]}, "run_times": {"this_property": ["r²SCAN single point, 2 runs (48 atoms): 11 s (16 k-points) and 28 s (72 k-points) on 16 vCPUs (AMD EPYC).", "r²SCAN single point with band energies, 2 runs (48 atoms, 16 k-points): 28 s (bands at 21 k-points) and 40 s (bands at 69 k-points) on 16 vCPUs (AMD EPYC).", "r²SCAN+SOC single point with band energies (48 atoms, 16 k-points, with a search for the band edges over many further k-points): 42 s on 16 vCPUs (AMD EPYC).", "Together these used 40 vCPU-minutes."]}}